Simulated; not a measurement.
{"formula": "C30H26MnN4O4S2", "space_group": "P-1", "property": "magnetic ordering temperature, exchange couplings and magnons", "method": {"name": "r²SCAN+rVV10 fit to collinear orders' energies, with a classical Monte Carlo", "program": "The DFT code and UppASD 6.0.2", "known_error": "On insulators in our tests, it came within a quarter of the measured ordering temperature for 8 of 17, and was mostly too high."}, "notes": ["These values belong to the calculated collinear order, which may well not be the real one, and another order would have others.", "The couplings are from the energies of collinear orders, with the relaxed crystal held. 12 runs were made, in cells of up to 134 atoms. The k-meshes have 8 to 12 points.", "The Curie–Weiss temperature is much rougher than an ordering temperature, and can have the wrong sign where couplings compete.", "With the same couplings, quantum spins S would have mean-field and Curie–Weiss temperatures (S + 1)/S times as large as these classical ones.", "For Cr, Mn, Fe and Ni, r²SCAN's couplings are about 1.2 to 2.2 times too strong (judging by Alaei et al., arXiv:2504.15764). Classical spins order too low, which partly hides that in the temperature.", "The remaining notes are on the crystal's structure and ground state.", "Without a U, the gap in r²SCAN+rVV10 of a compound with moments on an open d shell can be several times too narrow.", "r²SCAN+rVV10 can choose the wrong magnetic order, or give one to a crystal that really has none."], "caution": "Some of these results are doubtful; see the notes after them.", "structure": {"cell": {"a": 8.921, "b": 9.02, "c": 9.305, "alpha": 88.82, "beta": 82.21, "gamma": 65.54}, "sites": [["N", "2i", 0.0197, 0.8127, 0.8552], ["N", "2i", 0.4864, 0.0162, 0.7406], ["H", "2i", 0.0151, 0.2328, 0.7425], ["H", "2i", 0.1684, 0.5867, 0.2055], ["H", "2i", 0.1636, 0.7239, 0.3449], ["H", "2i", 0.1388, 0.9082, 0.6073], ["H", "2i", 0.2066, 0.0657, 0.4111], ["H", "2i", 0.204, 0.3366, 0.0522], ["H", "2i", 0.2805, 0.2805, 0.6329], ["H", "2i", 0.2754, 0.4965, 0.8567], ["H", "2i", 0.2789, 0.1348, 0.2191], ["H", "2i", 0.3493, 0.4347, 0.4356], ["H", "2i", 0.3559, 0.6587, 0.6858], ["H", "2i", 0.363, 0.0457, 0.7756], ["H", "2i", 0.4295, 0.5684, 0.2337], ["Mn", "1a", 0, 0, 0], ["C", "2i", 0.0181, 0.7259, 0.7629], ["C", "2i", 0.1203, 0.714, 0.2427], ["C", "2i", 0.2655, 0.866, 0.5533], ["C", "2i", 0.3036, 0.954, 0.4413], ["C", "2i", 0.3346, 0.7602, 0.0883], ["C", "2i", 0.3325, 0.3122, 0.0132], ["C", "2i", 0.3685, 0.853, 0.9717], ["C", "2i", 0.3722, 0.3999, 0.9048], ["C", "2i", 0.3887, 0.7254, 0.5982], ["C", "2i", 0.4078, 0.2386, 0.5801], ["C", "2i", 0.4106, 0.1017, 0.1889], ["C", "2i", 0.4479, 0.3259, 0.4685], ["C", "2i", 0.4596, 0.637, 0.1464], ["C", "2i", 0.4594, 0.1868, 0.0778], ["C", "2i", 0.4677, 0.9002, 0.3737], ["O", "2i", 0.1684, 0.8071, 0.1344], ["O", "2i", 0.2498, 0.9668, 0.9171], ["S", "2i", 0.0113, 0.6101, 0.6358]], "relaxed_in": "r²SCAN+rVV10", "starting_structure": "a measured one from the Crystallography Open Database"}, "values": {"curie_temperature_K": null}, "ground_state": {"method": "r²SCAN+rVV10", "program": "dft", "energy_above_hull_meV_per_atom": 223, "magnetic_order": "ferromagnetic", "kind_of_order_is_decided_in_this_method": false}, "notes_on_the_results": {"notes": ["The fit is too poor for any of the figures below to be given as a value. Such a misfit comes from couplings of more than two spins, from orbitals that are filled differently in different orders, or from longer couplings than could be fitted.", "They are fitted to E = −Σ J e·e over pairs of unit vectors, so a positive J favours parallel spins. There are 3 couplings, out to 9.3 Å, which take in those of longer bonds. Of the couplings, 1 is too small to tell from none, and taken as none. The fit misses the energies by 0.02 meV per spin, where those energies span 0.12 meV per spin. The spins are Mn 5.0 μB, by the orders' net moments.", "The chief couplings in meV, each with the first atom's number of such neighbours: Mn–Mn −0.03 (2 at 8.92 Å), −0.02 (2 at 9.02 Å).", "All of one atom's couplings add up to: Mn −0.11 meV.", "Cooled in UppASD, the model ends in a spiral or canted state, 0.11 meV per spin below this order. In that state the Mn–Mn pairs at 8.92 Å that are parallel in this order have a mean cosine of −1.00, and the Mn–Mn pairs at 9.02 Å that are parallel in this order have a mean cosine of −1.00.", "In a classical Monte Carlo (UppASD) the cooled state orders at 0.17 K, against 0.41 K in mean field. That state isn't the collinear order that was calculated. In one direction its order has next to no stiffness, since its layers or chains are hardly coupled or since couplings cancel, and a lone layer or chain of such spins never quite orders. So the Monte Carlo's figure is only an estimate: the temperature at which the order spreads across the finite sample that was simulated, or across one of its layers. Whether and where the real crystal orders would depend on its anisotropy and on quantum fluctuations, which are left out. The Curie–Weiss temperature is −0.41 K for these classical spins.", "The remaining notes are on the crystal's structure and ground state.", "Its volume ends 5% smaller than in the measured structure from which it began. The calculation leaves out thermal and zero-point expansion.", "The magnetic order is undecided, since the lowest states are too close to rank with confidence. The spins lie 8.9 Å or more apart and hardly couple, so they would be paramagnetic at all but the lowest temperatures."]}, "run_times": {"this_property": ["r²SCAN+rVV10 single point, 12 runs (134 atoms, spin-polarised): from 23 s to 65 s (both of those: 12 k-points) on 16 vCPUs, summing to 8.8 min.", "UppASD, classical Heisenberg Monte Carlo temperature scan with the model's ground state (1 spin and 2 couplings per cell, supercells of some thousands of spins): 57 s on 16 vCPUs (Intel Xeon).", "Together these used 2.6 vCPU-hours."]}}